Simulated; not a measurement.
{"formula": "C19H21NO3", "space_group": "P1", "property": "spin–orbit splittings at the band edges", "method": {"name": "r²SCAN with spin–orbit coupling", "program": "dft", "known_error": "In our tests on 11 semiconductors with no atom heavier than tellurium, r²SCAN's split-off energies were typically 5% under the measured ones (in Carrier and Wei, arXiv:cond-mat/0403409), while its gaps are usually too narrow, and its spin splittings have had only one test against measurement (Sakano et al., arXiv:1205.3005)."}, "notes": ["The bands, and so the gap, were made self-consistent with spin–orbit coupling, with no atom moved.", "Coordinates of k are in the reciprocal axes of the conventional cell.", "The remaining notes are on the crystal's structure and ground state.", "In a crystal of molecules, the gap in r²SCAN+rVV10 was typically 35 to 45% narrower than by G₀W₀ in our tests."], "values": {"r²SCAN_gap_without_the_coupling_eV": 4.18, "r²SCAN_gap_with_the_coupling_eV": 4.18, "valence_top_at": "zone-boundary point k = (0, 0.5, 0)", "conduction_bottom_at": "Γ", "valence_spin_splitting_meV": 0, "valence_spin_splitting_coefficient_α_eV_Å": "under 0.05", "conduction_spin_splitting_meV": 0, "conduction_spin_splitting_coefficient_α_eV_Å": "under 0.05"}, "structure": {"cell": {"a": 6.753, "b": 7.622, "c": 8.042, "alpha": 112.77, "beta": 92.1, "gamma": 97.28}, "sites": [["C", "1a", 0, 0, 0], ["C", "1a", 0.0043, 0.0628, 0.203], ["C", "1a", 0.0113, 0.5831, 0.0585], ["C", "1a", 0.0309, 0.1809, 0.58], ["C", "1a", 0.0593, 0.7969, 0.8962], ["C", "1a", 0.0816, 0.7714, 0.7008], ["C", "1a", 0.1674, 0.1932, 0.3119], ["C", "1a", 0.1802, 0.2536, 0.4991], ["C", "1a", 0.2583, 0.7826, 0.9838], ["C", "1a", 0.3678, 0.6179, 0.1723], ["C", "1a", 0.3975, 0.7097, 0.3593], ["C", "1a", 0.4699, 0.4641, 0.0795], ["C", "1a", 0.524, 0.219, 0.8032], ["C", "1a", 0.5292, 0.6511, 0.4577], ["C", "1a", 0.6029, 0.4058, 0.1776], ["C", "1a", 0.6313, 0.4998, 0.3656], ["C", "1a", 0.8507, -0.0034, 0.2859], ["C", "1a", 0.8659, 0.0536, 0.4729], ["C", "1a", 0.9122, 0.6335, 0.9117], ["H", "1a", 0.0001, 0.4277, 0.0212], ["H", "1a", 0.0431, 0.223, 0.7256], ["H", "1a", 0.1114, 0.1018, 0.9739], ["H", "1a", 0.1242, 0.6315, 0.6219], ["H", "1a", 0.1969, 0.8834, 0.6967], ["H", "1a", 0.2858, 0.248, 0.2493], ["H", "1a", 0.3061, 0.3581, 0.5815], ["H", "1a", 0.3138, 0.8263, 0.4258], ["H", "1a", 0.4735, 0.1728, 0.6608], ["H", "1a", 0.4825, 0.1029, 0.8489], ["H", "1a", 0.5504, 0.7224, 0.6044], ["H", "1a", 0.6864, 0.2598, 0.8237], ["H", "1a", 0.6814, 0.2859, 0.1093], ["H", "1a", 0.7028, 0.9466, 0.9572], ["H", "1a", 0.734, 0.4509, 0.4394], ["H", "1a", 0.7176, 0.9008, 0.2063], ["H", "1a", 0.749, -0.0033, 0.5352], ["H", "1a", 0.763, 0.671, 0.9415], ["H", "1a", 0.8942, 0.5096, 0.7822], ["H", "1a", 0.9505, 0.6448, 0.1893], ["H", "1a", 0.9409, 0.7833, 0.638], ["O", "1a", 0.4264, 0.3802, 0.8977], ["O", "1a", 0.4246, 0.8646, 0.975], ["O", "1a", 0.8144, 0.0128, 0.9205], ["N", "1a", 0.2215, 0.6664, 0.0734]], "relaxed_in": "r²SCAN+rVV10", "starting_structure": "a measured one from the Crystallography Open Database"}, "ground_state": {"method": "r²SCAN+rVV10", "program": "dft", "energy_above_hull_meV_per_atom": 167, "magnetic_order": "none"}, "notes_on_the_results": {"notes": ["Without the coupling, neither edge is a threefold level that lies clear of the other bands, so no split-off energy is given.", "Spins at the valence edge: the band's two branches lie within 1 meV of each other. Near the zone-boundary point k = (0, 0.5, 0) they have no splitting that is linear in k, or one with a coefficient under 0.05 eV Å.", "Spins at the conduction edge: the band's two branches lie within 1 meV of each other. Near Γ they have no splitting that is linear in k, or one with a coefficient under 0.05 eV Å."]}, "run_times": {"this_property": ["r²SCAN single point, 2 runs (44 atoms): 6 s (36 k-points) and 15 s (120 k-points) on 16 vCPUs (AMD EPYC).", "r²SCAN single point with band energies, 2 runs (44 atoms, 36 k-points): 9 s (bands at 14 k-points) and 15 s (bands at 117 k-points) on 16 vCPUs (AMD EPYC).", "r²SCAN+SOC single point with band energies (44 atoms, 36 k-points, with a search for the band edges over many further k-points): 62 s on 16 vCPUs (AMD EPYC).", "Together these used 29 vCPU-minutes."]}}